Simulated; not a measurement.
{"formula": "KGaPH", "space_group": "P3m1", "property": "lattice thermal conductivity", "of": {"temperature_K": 300}, "method": {"name": "the phonons' Boltzmann equation with three-phonon, four-phonon and isotope scattering, and wave-like tunnelling between branches, on forces from r²SCAN", "program": "The DFT code, phono3py 4.13 and FourPhonon 1.3, with our own scripts for the force constants", "known_error": "In our test of r²SCAN near 300 K on 44 crystals that are bonded in three dimensions, it lay typically 13% above single crystals' measured values and 50% above polycrystals', and one in ten was off by a factor of 2. None of those was a metal or a magnet, or held hydrogen."}, "notes": ["The crystal is taken as perfectly ordered, and any mixing of its elements on one kind of site, as in a solid solution, would usually lower the conductivity, and greatly if their masses differ widely.", "The conductivity is a mean over directions, for the perfect lattice as it is at 0 K, whether or not that survives to this temperature.", "The force constants were fitted to the forces in 150 randomly displaced supercells, with Born charges found by perturbation theory with r²SCAN.", "The strongest bonds set the cubic forces' share, which says little of a loosely held atom.", "The carriers' medians are weighted by the heat that each mode carries, and that of the free path needn't be the product of the other two. These medians follow whichever modes still carry the heat, so more scattering can raise them.", "Branches are counted from the lowest at each wavevector.", "The phonons' mesh has 3,971 wavevectors, and a listed mode's share of the heat is that of all its equivalent wavevectors together. The modes nearest Γ also stand for the longer waves that the mesh misses, so their shares, and those of the lowest frequencies, depend on the mesh.", "Tunnelling between branches is in the conductivity, and is left out of the shares of the heat and of the medians.", "The grains' walls are taken to scatter every phonon. The values by axis within one grain include tunnelling.", "Hydrogen's zero-point motion is large, and its effect on the force constants is left out. In our test, r²SCAN gave LiH 1.5 times its measured conductivity, and NaH 3 times a pressed pellet's.", "Wavevectors q are in the reciprocal axes of the conventional cell.", "The remaining notes are on the crystal's structure and ground state.", "The gap in r²SCAN is typically 20 to 30% too narrow, by our tests."], "structure": {"cell": {"a": 3.924, "c": 5.964}, "sites": [["K", "1a", 0, 0, 0], ["Ga", "1b", "1/3", "2/3", 0.4728], ["P", "1c", "2/3", "1/3", 0.6003], ["H", "1b", "1/3", "2/3", 0.1992]], "relaxed_in": "r²SCAN", "starting_structure": "a calculated one, made by putting other elements into a structure from the Materials Project or the Crystallography Open Database and relaxing it with the learned potential PET-OMat"}, "values": {"conductivity_W_per_m_K": 4.7, "conductivity_by_axis_W_per_m_K": {"a": 5.4, "b": 5.4, "c": 3.3}, "isotopically_pure_conductivity_W_per_m_K": 4.8, "conductivity_in_100_nm_grains_W_per_m_K": 3.7, "conductivity_by_axis_within_one_100_nm_grain_W_per_m_K": {"a": 4.2, "b": 4.2, "c": 2.5}, "frequency_below_which_heat_is_carried_in_100_nm_grains_cm-1": {"50%": 78, "90%": 139}, "percent_of_heat_by_the_lowest_three_branches_in_100_nm_grains": 77, "lattice_thermal_diffusivity_mm2_per_s": 3.0, "isochoric_heat_capacity_MJ_per_m3_K": 1.57, "heat_carriers": {"median_free_path_nm": 15, "median_speed_km_per_s": 2.6, "median_lifetime_ps": 5.4, "percent_of_heat_capacity_that_carries_half_the_heat": 3.4}, "frequency_below_which_heat_is_carried_cm-1": {"50%": 68, "90%": 133}, "percent_of_heat_by_frequency_cm-1": {"0 to 20": 9, "20 to 40": 13, "40 to 60": 20, "60 to 80": 19, "80 to 100": 14, "100 to 120": 10, "120 to 140": 8, "140 to 160": 4, "over 160": 3}, "percent_of_heat_by_branch": {"1": 22, "2": 31, "3": 28, "4": 8, "5": 5, "6": 4, "7 to 12": 1}, "modes_that_carry_the_most_heat": [{"branch": 3, "at": "q = (1/19, 0, 0)", "equivalent_wavevectors": 6, "frequency_cm-1": 32, "speed_km_per_s": 6.2, "lifetime_ps": 27, "percent_of_heat": 3.2}, {"branch": 2, "at": "q = (1/19, 0, 0)", "equivalent_wavevectors": 6, "frequency_cm-1": 19, "speed_km_per_s": 3.8, "lifetime_ps": 54, "percent_of_heat": 2.5}, {"branch": 2, "at": "q = (0, 1/19, 1/11)", "equivalent_wavevectors": 6, "frequency_cm-1": 18, "speed_km_per_s": 2.6, "lifetime_ps": 80, "percent_of_heat": 1.5}, {"branch": 2, "at": "q = (1/19, 1/19, 1/11)", "equivalent_wavevectors": 12, "frequency_cm-1": 35, "speed_km_per_s": 4.2, "lifetime_ps": 19, "percent_of_heat": 1.5}, {"branch": 1, "at": "q = (0, 1/19, 1/11)", "equivalent_wavevectors": 6, "frequency_cm-1": 17, "speed_km_per_s": 2.5, "lifetime_ps": 81, "percent_of_heat": 1.4}, {"branch": 3, "at": "q = (1/19, 0, 1/11)", "equivalent_wavevectors": 6, "frequency_cm-1": 33, "speed_km_per_s": 4.8, "lifetime_ps": 22, "percent_of_heat": 1.4}, {"branch": 3, "at": "q = (1/19, 1/19, 0)", "equivalent_wavevectors": 6, "frequency_cm-1": 53, "speed_km_per_s": 5.6, "lifetime_ps": 17, "percent_of_heat": 1.2}, {"branch": 3, "at": "q = (1/19, 1/19, 1/11)", "equivalent_wavevectors": 12, "frequency_cm-1": 58, "speed_km_per_s": 5.7, "lifetime_ps": 8.2, "percent_of_heat": 1.2}], "heat_capacity_weighted_anharmonic_linewidth_percent_of_frequency": 2.0, "cubic_forces_at_classical_thermal_displacements_percent_of_harmonic": 21, "four_phonon_percent_of_heat_carrying_phonons_scattering": 12, "tunnelling_percent_of_conductivity": 2}, "ground_state": {"method": "r²SCAN", "program": "dft", "energy_above_hull_meV_per_atom": 0, "magnetic_order": "none"}, "notes_on_the_results": {"notes": ["The conductivity would be 16% higher without four-phonon scattering, and 3% lower in the relaxation-time approximation.", "Our own correction for the longest sound waves, which phono3py's mesh samples poorly, gives 7% of the conductivity.", "By the fitted force constants, the lowest optical mode at Γ is 111 cm⁻¹, moving the atoms mostly perpendicular to c, with 71% of its kinetic energy on K and 22% on Ga; and the lowest mode of the waves that double the cell, at L, is 60 cm⁻¹, moving the atoms mostly along c, with 59% of its kinetic energy on K, 22% on Ga and 18% on P. A mode can be low because its atoms are heavy, so these shares needn't show which atom is held most loosely.", "A separate calculation of its harmonic spectrum, by frozen waves, found no imaginary mode at its own wavevectors."]}, "run_times": {"this_property": ["Drawing of randomly displaced supercells: 1 s on 4 vCPUs (Intel Xeon).", "r²SCAN single point, 140 runs: from 4 s (16 atoms, 3×3×3 k-mesh) to 22 s (32 atoms, 12 k-points) on 4 vCPUs, summing to 16 min.", "r²SCAN single point, 14 runs: from 4 s (32 atoms, 18 k-points) to 17 s (32 atoms, 36 k-points) on 16 vCPUs, summing to 1.9 min.", "r²SCAN DFPT permittivity and Born charges with their ground state (4 atoms, 240 k-points, 756-point k-mesh for the density and further k-points of its own for the field's response): 25 s on 4 vCPUs (AMD EPYC).", "phono3py and FourPhonon, phonon Boltzmann transport with three-phonon scattering and randomly sampled four-phonon processes, after a fit of force constants to given forces (4 atoms, 3,971 three-phonon q-points): 3.8 min on 16 vCPUs (Intel Xeon).", "Together these used 2.6 vCPU-hours."]}}